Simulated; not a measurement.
{"material": "amorphous Sn₅₃Ga₃₇In₁₀ oxide", "family": "amorphous oxide semiconductors", "design": {"base": "Sn", "second": "In", "second_percent": 10, "third": "Ga", "third_percent": 37, "fourth": null, "fourth_percent": 0}, "nominal_atomic_percent": {"Ga": 13.38, "In": 3.62, "O": 63.83, "Sn": 19.17}, "method": "One cell of this glass, which learned potentials quenched from the melt and DFT then relaxed. One cell's values scatter about the glass's. Springs kept the hot anions from pairing. So fast a quench leaves more disorder than a real glass has, and the composition may really crystallise or unmix. VASP then calculated the cells in r²SCAN+rVV10 at one k-point, without spin. A cell counts as relaxed if no force is over 0.15 eV/Å. A learned potential proposes how the ions follow a strain or a field, and directions in which it slides are pinned. That can leave one cell's modulus a fifth too high. The moduli are Voigt's averages, an upper bound. Neighbours are counted within 1.32 times the cation's usual distance to its three nearest anions, and their means are over the cations. The mean bond length averages each kind of bond's median. The formation energy is from the elements' crystals and molecules, whose runs had their own cutoff and k-meshes, with no correction. The electrons' responses are plain r²SCAN's. The spectrum is of independent electrons on a finer mesh, with the empty bands raised by HSE06's shift. Tauc's line is fitted where α is 30,000 to 200,000 per cm, and no gap is given where it ends well below the cells' lowest transitions. The index is at 633 nm, from ε∞ in a finite field, with that spectrum's dispersion.", "check_against_measurements": {"summary": "Against measurements on dense films and bulk glasses of oxides and oxynitrides, this method's mean error, and its root-mean-square error in a change, were: density 1% low and 5% (45 cases); Young's modulus 18% low and 21% (29 cases); index 1% high and 3% (34 cases); dielectric constant κ 3% low and 37% (76 cases); Tauc gap 13% low and 23% (31 cases, and 1 with no value). Over amorphous materials of all sorts, they were 1% high and 2% for 50 bond lengths, and 1% high and 13% for 53 coordination numbers. No formation energy or thermal conductivity was compared.", "properties": {"density": {"bar": "met", "least_change_taken_as_resolved": "12%"}, "Young's modulus": {"bar": "missed, with an error in a change of 21% (23% among films), against a bar of 11% and 64% for predicting no change", "least_change_taken_as_resolved": "26%"}, "refractive index": {"bar": "missed, with an error in a change of 4.1% among films, against a bar of 3.5% and 19% for predicting no change", "least_change_taken_as_resolved": "7%"}, "dielectric constant κ": {"bar": "missed, with an error in a change of 37% (45% among films), against a bar of 15% and 90% for predicting no change", "least_change_taken_as_resolved": "57%"}, "mean bond length": {"bar": "missed, with an error in a change of 2.7% among films, against a bar of 2% and 22% for predicting no change", "least_change_taken_as_resolved": "4%"}, "mean coordination number": {"bar": "missed, with an error in a change of 13% (15% among films), against a bar of 10% and 69% for predicting no change", "least_change_taken_as_resolved": "17%"}}}, "atoms_in_the_cell": {"Ga": 14, "In": 4, "O": 65, "Sn": 19}, "density_g_per_cm3": 6.205, "youngs_modulus_gpa": 110.841, "mean_coordination": 5.432, "mean_bond_length_angstrom": 2.029, "formation_energy_ev_per_atom": -1.829, "bulk_modulus_gpa": 119.837, "shear_modulus_gpa": 41.179, "failures": [], "structure_from_the_learned_potential": {"cubic_cell_side_angstrom": 10.827, "positions_angstrom": {"Ga": [[0.956, 2.449, 9.269], [6.578, 9.528, 2.547], [4.126, 8.797, 5.683], [7.735, 6.65, 2.36], [2.665, 2.094, 6.613], [8.76, 8.332, 10.099], [3.762, 8.884, 0.406], [1.248, 7.202, 2.258], [2.277, 4.417, 4.184], [0.716, 2.029, 2.645], [3.596, 1.042, 0.004], [1.432, 4.93, 7.199], [7.877, 3.501, 3.018], [6.276, 0.01, 5.277]], "In": [[10.329, 2.616, 5.623], [0.977, 10.493, 5.238], [9.786, 5.628, 4.83], [8.374, 2.858, 10.145]], "O": [[10.082, 1.847, 9.167], [9.977, 10.657, 3.815], [1.624, 3.615, 2.56], [9.491, 6.641, 6.617], [4.264, 10.373, 9.799], [10.607, 4.701, 8.11], [3.296, 8.66, 7.441], [3.347, 2.902, 0.035], [8.857, 4.063, 6.004], [2.813, 9.672, 4.769], [4.736, 0.969, 4.833], [4.301, 4.866, 4.205], [2.894, 10.639, 1.309], [0.574, 9.976, 7.741], [10.69, 0.961, 1.357], [7.042, 8.965, 9.451], [4.438, 7.333, 10.201], [2.145, 5.588, 9.679], [2.208, 6.161, 3.511], [5.015, 9.52, 3.544], [9.86, 9.901, 10.119], [5.155, 6.878, 7.741], [7.838, 10.338, 1.245], [1.725, 0.855, 3.592], [10.177, 7.379, 9.326], [5.918, 9.185, 6.152], [5.518, 9.376, 0.969], [6.528, 0.83, 6.866], [8.172, 2.461, 1.467], [6.228, 4.479, 10.628], [1.946, 3.21, 7.926], [0.963, 1.406, 6.254], [3.914, 5.057, 1.458], [4.546, 7.196, 4.877], [2.048, 8.981, 10.151], [5.927, 6.723, 1.928], [0.31, 8.851, 1.887], [7.212, 2.516, 4.461], [1.782, 0.823, 9.901], [1.362, 6.86, 7.495], [7.077, 6.235, 6.281], [5.471, 1.493, 0.216], [9.89, 2.478, 3.527], [0.626, 3.612, 10.655], [8.782, 9.142, 7.532], [7.299, 0.032, 3.704], [6.104, 3.89, 2.661], [8.452, 5.222, 3.226], [0.753, 4.505, 5.397], [3.287, 5.347, 7.021], [8.976, 4.847, 10.08], [3.053, 2.979, 5.086], [7.725, 0.913, 9.453], [4.239, 2.062, 2.546], [5.603, 3.651, 6.148], [9.06, 1.322, 6.649], [10.444, 6.891, 3.336], [10.799, 8.691, 5.381], [7.531, 6.651, 8.89], [3.051, 7.855, 1.838], [3.429, 0.671, 7.344], [7.543, 3.552, 8.257], [7.908, 8.243, 3.274], [8.025, 7.193, 0.587], [0.754, 5.946, 1.003]], "Sn": [[9.319, 0.187, 8.33], [8.81, 0.812, 2.478], [6.243, 6.466, 10.577], [5.053, 2.903, 4.257], [2.569, 10.201, 8.499], [9.836, 8.735, 3.588], [4.162, 6.535, 2.948], [0.015, 5.557, 9.968], [8.573, 5.216, 7.828], [5.107, 3.35, 1.043], [0.761, 10.211, 0.418], [7.333, 2.557, 6.535], [5.106, 5.618, 6.092], [6.895, 8.01, 7.464], [3.252, 6.855, 8.48], [2.188, 4.465, 0.739], [3.61, 0.158, 3.303], [6.405, 10.617, 10.453], [10.629, 8.106, 7.37]]}}, "structure_relaxed_by_dft": {"cubic_cell_side_angstrom": 10.818, "positions_angstrom": {"Ga": [[0.959, 2.453, 9.252], [6.556, 9.499, 2.542], [4.132, 8.814, 5.655], [7.723, 6.628, 2.363], [2.69, 2.101, 6.611], [8.756, 8.333, 10.098], [3.746, 8.867, 0.408], [1.242, 7.2, 2.271], [2.268, 4.415, 4.176], [0.694, 2.048, 2.627], [3.592, 1.052, 0.007], [1.432, 4.931, 7.176], [7.907, 3.467, 3.034], [6.29, 0.026, 5.275]], "In": [[10.308, 2.613, 5.619], [0.955, 10.501, 5.249], [9.756, 5.634, 4.845], [8.364, 2.846, 10.144]], "O": [[10.069, 1.855, 9.141], [9.96, 10.656, 3.8], [1.624, 3.622, 2.547], [9.479, 6.633, 6.637], [4.265, 10.369, 9.784], [10.615, 4.682, 8.117], [3.317, 8.655, 7.433], [3.357, 2.915, 0.021], [8.837, 4.058, 6.018], [2.784, 9.681, 4.775], [4.73, 0.973, 4.829], [4.324, 4.867, 4.199], [2.874, 10.633, 1.309], [0.586, 9.975, 7.724], [10.673, 0.963, 1.34], [7.017, 8.929, 9.444], [4.419, 7.321, 10.191], [2.155, 5.59, 9.676], [2.209, 6.168, 3.532], [4.979, 9.506, 3.54], [9.87, 9.896, 10.103], [5.167, 6.852, 7.754], [7.838, 10.289, 1.217], [1.699, 0.872, 3.591], [10.178, 7.37, 9.325], [5.935, 9.181, 6.141], [5.503, 9.358, 0.963], [6.506, 0.825, 6.889], [8.161, 2.44, 1.451], [6.218, 4.495, 10.617], [1.972, 3.22, 7.924], [0.967, 1.427, 6.266], [3.916, 5.055, 1.474], [4.544, 7.197, 4.877], [2.048, 8.962, 10.131], [5.917, 6.732, 1.929], [0.307, 8.855, 1.888], [7.191, 2.499, 4.479], [1.781, 0.822, 9.887], [1.367, 6.863, 7.488], [7.067, 6.249, 6.219], [5.479, 1.488, 0.228], [9.85, 2.491, 3.517], [0.633, 3.604, 10.656], [8.775, 9.129, 7.541], [7.291, 0.028, 3.68], [6.129, 3.873, 2.653], [8.452, 5.204, 3.232], [0.737, 4.501, 5.385], [3.289, 5.353, 6.997], [8.975, 4.836, 10.078], [3.058, 2.979, 5.073], [7.717, 0.894, 9.443], [4.233, 2.063, 2.543], [5.592, 3.647, 6.164], [9.046, 1.297, 6.629], [10.433, 6.885, 3.346], [10.764, 8.692, 5.383], [7.536, 6.631, 8.868], [3.039, 7.856, 1.849], [3.458, 0.673, 7.343], [7.535, 3.544, 8.272], [7.894, 8.229, 3.284], [8.026, 7.184, 0.591], [0.757, 5.944, 1.01]], "Sn": [[9.307, 0.188, 8.319], [8.799, 0.783, 2.432], [6.239, 6.482, 10.557], [5.06, 2.908, 4.252], [2.575, 10.194, 8.481], [9.823, 8.731, 3.585], [4.162, 6.541, 2.955], [0.02, 5.552, 9.975], [8.594, 5.192, 7.849], [5.115, 3.352, 1.041], [0.769, 10.204, 0.414], [7.313, 2.551, 6.555], [5.106, 5.613, 6.083], [6.901, 7.982, 7.436], [3.25, 6.853, 8.464], [2.2, 4.471, 0.727], [3.586, 0.172, 3.304], [6.38, 10.596, 10.423], [10.625, 8.104, 7.373]]}}, "run_times": ["melt and quench on the learned potential PET-MAD-S 1.6 (with VASP's single points, to correct its pressure), 6 runs (97 to 102 atoms): 2,689 to 6,102 s each on 16 vCPUs (AMD EPYC).", "r²SCAN+rVV10 relaxation in VASP, 6 runs (97 to 102 atoms): 612 to 5,653 s each on 16 vCPUs (AMD EPYC, Intel Xeon).", "r²SCAN response to a field in VASP, 4 runs (97 to 102 atoms): 2,251 to 3,775 s each on 16 vCPUs (AMD EPYC).", "r²SCAN+rVV10 force constants in VASP, 4 runs (97 to 102 atoms): 1,664 to 2,398 s each on 16 vCPUs (AMD EPYC).", "r²SCAN+rVV10 elastic constants in VASP, 6 runs (97 to 102 atoms): 2,207 to 4,353 s each on 16 vCPUs (AMD EPYC, Intel Xeon).", "HSE06 levels in VASP, 4 runs (97 to 102 atoms): 321 to 607 s each on 16 vCPUs (AMD EPYC).", "r²SCAN optical spectrum in VASP, 4 runs (97 to 102 atoms): 1,729 to 2,730 s each on 16 vCPUs (AMD EPYC)."]}